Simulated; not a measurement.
{"formula": "FeTa3S6", "space_group": "P6_322", "property": "pair of antisites", "of": {"defect": "Fe and Ta on each other's sites", "charge": 0}, "method": {"name": "r²SCAN supercell, relaxed in a fixed cell", "program": "dft", "known_error": "It wasn't checked against measurement; in our tests larger cells changed it by up to 0.52 eV, and may change it by more where the two atoms aren't neighbours or leave their sites."}, "notes": ["Two nearby atoms of unlike elements, from among Fe and Ta, were exchanged in an antiferromagnetic supercell of 80 atoms that repeats every 11.5 Å, and all atoms were relaxed in the fixed cell.", "An element's sites are numbered in the order in which the structure lists them.", "The values leave out spin–orbit coupling.", "The remaining notes are on the crystal's structure and ground state.", "Without a U, r²SCAN can turn an insulating sulfide or selenide with moments into a metal, as r²SCAN did GaV₄S₈ in our tests, though most such metals had no gap in HSE06 either.", "r²SCAN can give a metal moments that are too large, or that the real one lacks, and can choose the wrong order."], "caution": "The crystal's structure or ground state is in some doubt; see the notes after the results.", "structure": {"cell": {"a": 5.769, "c": 12.318}, "sites": [["Fe", "2c", "1/3", "2/3", 0.25], ["Ta", "2a", 0, 0, 0], ["Ta", "4f", "1/3", "2/3", 0.5018], ["S", "12i", 0, 0.3324, 0.3732]], "relaxed_in": "r²SCAN", "starting_structure": "a calculated one from the Materials Project"}, "values": {"energy_to_exchange_two_nearby_atoms_eV": 1.89}, "ground_state": {"method": "r²SCAN", "program": "dft", "energy_above_hull_meV_per_atom": 0, "magnetic_order": "antiferromagnetic"}, "notes_on_the_results": {"notes": ["The cheapest pair is Fe–Ta1 (4.54 Å), whose exchange takes 1.89 eV.", "The mean distance to the atoms that were nearest to each site goes from 2.45 to 2.45 Å with Ta on Fe's site (6 S) and from 2.47 to 2.47 Å with Fe on Ta1's site (6 S, which end at 2.42 to 2.60 Å).", "The exchanged atoms' moments: Ta +0.4 μB, against +0.0 on its own site; Fe −3.1 μB, against −3.2 on its own site. Each is counted in a sphere whose size follows the atom's shortest bond, so part of a change can come from that. It has a net moment of 2.10 μB.", "A learned potential (PET-OMat) gave DFT its first guesses, and found no other low minimum by pushing the atoms around this pair, leaving aside any in which it goes back. Also relaxed: Fe–Ta1 (4.53 Å), 0.03 eV higher; Fe–Ta2 (3.10 Å), 0.04 eV higher.", "The remaining notes are on the crystal's structure and ground state.", "A non-collinear magnetic order, of which none was calculated, is likely to be lower.", "In its magnetic order, a distortion shifts atoms by up to 0.01 Å, which is averaged out in the structure that is given."]}, "run_times": {"this_property": ["The learned potential PET-OMat, relaxations of a supercell with an antisite pair (80 atoms, 3 defect positions): 39 s on 16 vCPUs (AMD EPYC).", "r²SCAN relaxation in a fixed cell, 6 runs (80 atoms, 3×3×3 k-mesh, spin-polarised): from 7.5 min (4 steps) to 17 min (5 steps) on 16 vCPUs, summing to 66 min.", "r²SCAN single point, 14 runs (spin-polarised): from 35 s (40 atoms, 54 k-points) to 35 min (80 atoms, 5×5×5 k-mesh) on 16 vCPUs (AMD EPYC), summing to 3.2 h.", "Together these used 68 vCPU-hours.", "Its runs, timed or not, include those on the perfect crystal."]}}